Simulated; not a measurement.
{"material": "Hf0.5Zr0.5O2 with La on 12.5% of the cation sites and compensating vacancies on 3.12% of the O sites, as a (001) film at 0% biaxial strain", "series": ["Hf0.5Zr0.5O2 with 2n La on cation sites and n anion vacancies, in a cell of 32 formula units, as a (001) film at 0% strain: the number n changes", "Hf0.5Zr0.5O2 with 4 X on cation sites and 2 anion vacancies, in a cell of 32 formula units, as a (001) film at 0% strain: the element X changes", "Fluorite oxides with 4 La on cation sites and 2 anion vacancies, in a cell of 32 formula units, as a (001) film at 0% strain: the host changes", "Hf0.5Zr0.5O2 with 4 La on cation sites and 2 anion vacancies, in a cell of 32 formula units, as a (001) film: the strain changes"], "method": "Plane-wave PAW DFT in our DFT code, with static nuclei, in a neutral periodic cell of 32 formula units, Hf14Zr14La4O62. Structures were searched with the learned potential PET-MAD, which also proposed the steps, and relaxed on r²SCAN+rVV10's forces at the k-point (¼, ¼, ¼). Values in r²SCAN, PBEsol and LDA are each relaxed again in that functional, on its own lattice, and HSE06's are single points on the r²SCAN+rVV10 structures. Energies, gaps and charges are taken on four k-points that include Γ, after a search for lower electronic states, which also tries spin in the main method, and in the others if the gap is narrow. A gap is between the last filled and the first empty level there, a defect's included. The smooth cutoff is centred at 570 eV, or 510 eV in HSE06. The film is a bulk cell with no surfaces, whose plane is held at this strain from the same composition's stress-free polar phase (positive is tensile). It can stretch and shear out of that plane. The polar phase's long axis is a, its polar and spacer layers alternate along b, and its polar axis is c. Space groups are those of the pure oxides. The starting state was tested for a plateau by relaxing its atoms further, towards 0.001 eV/Å, and then its cell if they moved, and any fall of over 0.5 meV per formula unit was kept. The reversed states and any minimum on a route weren't tested so. The cations are in one fixed quasi-random arrangement. Coordinations are Hoppe's effective ones, with their weighted bond lengths. The dopants' and vacancies' sites aren't searched again in the reversed state, so it can differ in energy. Uniform reversal is a climbing elastic band on which the rows of anions along c are held in step, as is the ions' net shift along a and b. The atoms are otherwise free. A barrier is its top over the starting state. That top wasn't tested for a second unstable direction, so a lower way may lie beside it. The polarisation is half the charge that a reversal moves along c, by Berry phases. Those phases, and the images' and the reversed state's energies, are at (¼, ¼, ¼). The steepest slope is the field along c at which the band's own path would run downhill throughout. Nothing is relaxed in a field, so it only estimates the intrinsic coercive field. Real films switch by nuclei and moving walls, at lower fields. The free path holds no atoms, and its barrier depends on the cell's size. It was searched with PET-MAD, on which its way between the saddles rests. The other methods have only the saddle that is highest in the main one.", "known_errors": ["The checks against measurements give mean differences, for r²SCAN+rVV10 unless another method is named. Our marks were set beforehand. A value's is in brackets, and changes between compositions or stresses have to be within 50% of their size, with 80% going the right way.", "The polarisation by the tetragonal route, against spontaneous ones inferred from Y-doped HfO2 films: 12% off on 3 values (mark 20%). This met our marks.", "That polarisation, against √3 times the remanent one of (111) HfO2 films with Ce, Y or Zr: 2.1 times as large on 5 values (mark 20%); the changes are 46% off; 2 of 2 go the right way. This missed our marks. A remanent value counts only the part of a film that is polar and switches.", "The steepest slope of a uniform reversal's energy against its polarisation, on the route where it's least, against the coercive fields along c of (111) HfO2 films with Ce, Y or Zr: 7.7 times as large on 5 values (mark 50%). This missed our marks. Films switch by nuclei and moving walls.", "Barriers have no measured values. Other dopants weren't checked, nor the effects of vacancies or strain.", "VASP's r²SCAN+rVV10 differs by 4% on 22 barriers (of 74 meV per formula unit on average).", "In undoped crystals, on 24 barriers (of 106 meV per formula unit on average), the differences from the RPA are 5% for r²SCAN+rVV10, 7% for r²SCAN, 5% for PBEsol, 9% for LDA and 12% for HSE06.", "The free path is searched twice, the second time harder, and the lower sound one is kept. ", "Our DFT code warns that the Berry phases' mesh is coarse, but 2×2×4 k-points changed 15 polarisations by 0.3% at most.", "Another quasi-random arrangement of the dopants changed 48 uniform barriers by 11% on average, and 37 meV per formula unit at most."], "doubts": ["Some of these results are doubtful; see the notes after them."], "starting_state": {"r²SCAN+rVV10": {"a_b_c_A": [5.287, 5.112, 5.161], "angles_deg": [89.0, 90.0, 90.0], "volume_per_cation_site_A3": 34.87, "by_element": {"La": {"coordination": 7.1, "bond_A": 2.428, "bader_charge_e": 2.15}, "Hf": {"coordination": 6.6, "bond_A": 2.131, "bader_charge_e": 2.72}, "Zr": {"coordination": 6.3, "bond_A": 2.132, "bader_charge_e": 2.67}, "O": {"coordination": 3.2, "bond_A": 2.145, "bader_charge_e": -1.36}}, "mean_anion_shifts_from_fluorite_A": {"tetragonal_along_a": 0.311, "polar_along_c": 0.216, "antipolar_along_c": 0.214}, "mean_stress_in_the_plane_GPa": -0.1}, "gap_eV": {"r²SCAN+rVV10": 4.19, "HSE06": 5.3}}, "uniform_reversal": {"by the tetragonal structure": {"motion": "The threefold oxygens go back through their fluorite sites, and the same layers end polar.", "no_band_to_a_reversed_state": "In r²SCAN+rVV10 the reversed state relaxed to a structure nearer to the tetragonal phase. It ended 0.36 Å rms from the pure tetragonal phase, with 3 atoms over 0.7 Å from its sites, and 20% of the way to the antipolar phase.", "r²SCAN+rVV10": {"tetragonal_minimum": "a distorted one, in which only 29% of the Hf and Zr that could have eight bonds keep them", "anions'_mean_travel_against_the_cations_A": 0.176, "effective_charge_of_an_anion_over_that_travel_e": -2.04, "images": {"charge_switched_uC_per_cm2": [0.0, 3.5, 7.8, 11.8, 19.3, 26.3, 32.0], "energy_meV_per_formula_unit": [0.0, 2.6, 6.9, 8.5, 4.9, 0.4, -0.9], "largest_force_left_eV_per_A": 0.04}}, "top": {"r²SCAN+rVV10": {"a_b_c_A": [5.287, 5.112, 5.167], "angles_deg": [88.7, 90.4, 90.0], "volume_per_cation_site_A3": 34.9, "by_element": {"La": {"coordination": 7.6, "bond_A": 2.45, "bader_charge_e": 2.15}, "Hf": {"coordination": 6.5, "bond_A": 2.132, "bader_charge_e": 2.73}, "Zr": {"coordination": 6.2, "bond_A": 2.129, "bader_charge_e": 2.67}, "O": {"coordination": 3.2, "bond_A": 2.145, "bader_charge_e": -1.36}}, "mean_anion_shifts_from_fluorite_A": {"tetragonal_along_a": 0.303, "polar_along_c": 0.146, "antipolar_along_c": 0.144}, "mean_stress_in_the_plane_GPa": 0.1}, "gap_eV": {"r²SCAN+rVV10": 4.28, "HSE06": 5.41}}}, "with the layers changing roles": {"motion": "The spacer layers turn polar as the polar ones turn into spacers. Halfway is the Pbcn structure, or the tetragonal one where the antipolar shift vanishes.", "no_band_to_a_reversed_state": "In r²SCAN+rVV10 the reversed state distorted past our own limits for counting it as that phase, or changed its variant. It ended 0.30 Å rms from the pure polar phase, with 5 atoms over 0.7 Å from its sites, and 33% of the way to the tetragonal phase."}, "across the cation planes": {"motion": "The threefold oxygens go on through a plane of cations, by the Pbcm structure. That moves charge the opposite way to the other two routes.", "barrier_meV_per_formula_unit": {"r²SCAN+rVV10": 177.9, "r²SCAN": 181.1, "PBEsol": 173.0, "LDA": 180.0, "HSE06": 195.5}, "polarisation_uC_per_cm2": {"r²SCAN+rVV10": 73.5, "r²SCAN": 74.2, "PBEsol": 74.4, "LDA": 76.2}, "steepest_slope_as_a_field_there_and_back_MV_per_cm": {"r²SCAN": [18.4, 32.1], "PBEsol": [17.9, 30.7]}, "reversed_state's_energy_meV_per_formula_unit": {"r²SCAN+rVV10": 57.0, "r²SCAN": 53.6, "PBEsol": 50.8, "LDA": 55.9}, "no_field": "In r²SCAN+rVV10 and LDA the band takes another way, or is too irregular for one.", "r²SCAN+rVV10": {"anions'_mean_travel_against_the_cations_A": 0.824, "effective_charge_of_an_anion_over_that_travel_e": -2.0, "images": {"charge_switched_uC_per_cm2": [0.0, 7.9, 15.8, 25.4, 37.0, 50.7, 65.6, 78.7, 90.0, 104.4, 117.1, 127.6, 133.0, 134.4, 134.1, 139.3, 145.1, 147.0], "energy_meV_per_formula_unit": [0.0, 11.5, 41.9, 75.4, 109.2, 141.9, 162.0, 174.4, 177.8, 166.9, 138.4, 119.8, 109.6, 96.1, 104.4, 110.2, 73.9, 57.0], "largest_force_left_eV_per_A": 0.07}}, "top": {"r²SCAN+rVV10": {"a_b_c_A": [5.287, 5.112, 5.123], "angles_deg": [89.4, 90.9, 90.0], "volume_per_cation_site_A3": 34.61, "by_element": {"La": {"coordination": 7.2, "bond_A": 2.432, "bader_charge_e": 2.15}, "Hf": {"coordination": 6.0, "bond_A": 2.103, "bader_charge_e": 2.69}, "Zr": {"coordination": 6.1, "bond_A": 2.131, "bader_charge_e": 2.66}, "O": {"coordination": 3.0, "bond_A": 2.126, "bader_charge_e": -1.35}}, "mean_anion_shifts_from_fluorite_A": {"tetragonal_along_a": 0.351, "polar_along_c": 0.714, "antipolar_along_c": 0.708}, "mean_stress_in_the_plane_GPa": -0.5}, "gap_eV": {"r²SCAN+rVV10": 3.38, "HSE06": 4.45}}}}, "lowest_free_path_found": {"search": "PET-MAD relaxed 2 paths, towards 1 reversed state. The one that was kept, by its r²SCAN+rVV10 top, began as the route across the cation planes, taken by single rows of oxygen. It has 6 high summits in PET-MAD, of which r²SCAN+rVV10 refined 2.", "barrier_meV_per_formula_unit": {"r²SCAN+rVV10": 69.1, "HSE06": 64.6}, "r²SCAN+rVV10": {"barrier_eV_per_cell": 2.21, "barrier_over_the_lowest_uniform_one": 0.39, "rows_of_oxygen_at_the_top": {"under a fifth of the way": 0, "on their way": 0, "over four fifths of the way": 8}}, "top": {"r²SCAN+rVV10": {"a_b_c_A": [5.287, 5.112, 5.187], "angles_deg": [90.6, 90.5, 90.0], "volume_per_cation_site_A3": 35.05, "by_element": {"La": {"coordination": 6.7, "bond_A": 2.391, "bader_charge_e": 2.14}, "Hf": {"coordination": 6.3, "bond_A": 2.118, "bader_charge_e": 2.71}, "Zr": {"coordination": 6.3, "bond_A": 2.134, "bader_charge_e": 2.67}, "O": {"coordination": 3.2, "bond_A": 2.14, "bader_charge_e": -1.35}}, "mean_anion_shifts_from_fluorite_A": {"tetragonal_along_a": 0.218, "polar_along_c": 1.038, "antipolar_along_c": 1.048}, "mean_stress_in_the_plane_GPa": -1.4}, "gap_eV": {"r²SCAN+rVV10": 4.05, "HSE06": 5.12}}}, "changes": {"from": "Hf0.5Zr0.5O2 with La on 12.5% of the cation sites and compensating vacancies on 3.12% of the O sites, stress-free", "the barrier to uniform reversal across the cation planes, in meV per formula unit": {"r²SCAN+rVV10": 4.9, "r²SCAN": 3.0, "PBEsol": 4.2, "LDA": 7.1, "HSE06": 1.8, "methods_agree_on_the_sign": "too close to tell", "note": "The other case's record lists a doubt on this."}, "the barrier on the lowest free path found, in meV per formula unit": {"methods_agree_on_the_sign": "yes among these, but there is no value in r²SCAN, PBEsol and LDA", "note": "The other case's record lists a doubt on this."}, "the polarisation that reverses across the cation planes, in μC/cm²": {"r²SCAN+rVV10": 0.7, "r²SCAN": 0.4, "PBEsol": 0.7, "LDA": 1.4, "methods_agree_on_the_sign": "yes", "note": "The other case's record lists a doubt on this."}}, "r²SCAN+rVV10_structure_at_the_top_across_the_cation_planes": {"cell_A": [[10.575, 0.0, 0.0], [0.0, 10.223, 0.0], [-0.165, 0.102, 10.244]], "fractional_positions": {"La": "0.9952 0.9957 0.9751; 0.2506 0.4931 0.2108; 0.4995 0.4916 0.4602; 0.4952 0.7534 0.7209", "Hf": "0.0126 0.0095 0.4787; 0.9840 0.2405 0.7049; 0.0261 0.5101 0.4696; 0.9882 0.7315 0.2184; 0.2544 0.2235 0.4586; 0.2578 0.7383 0.4724; 0.4894 0.2393 0.2080; 0.4748 0.2393 0.7333; 0.5144 0.5184 0.9871; 0.4894 0.7481 0.2142; 0.7445 0.9991 0.7247; 0.7632 0.2397 0.9755; 0.7865 0.2600 0.4609; 0.7626 0.7245 0.9533", "Zr": "0.9833 0.2468 0.2196; 0.0089 0.5223 0.9731; 0.9799 0.7314 0.7217; 0.2345 0.0118 0.2023; 0.2127 0.9998 0.7350; 0.2556 0.2408 0.9608; 0.2335 0.5153 0.7257; 0.2687 0.7491 0.9654; 0.5216 0.0159 0.9526; 0.5111 0.0031 0.4569; 0.7394 0.0187 0.2335; 0.7348 0.5138 0.2313; 0.7341 0.5049 0.6956; 0.7664 0.7391 0.4689", "O": "0.1305 0.1742 0.1016; 0.1203 0.1393 0.3442; 0.1249 0.1454 0.5967; 0.1163 0.1577 0.8387; 0.0469 0.4260 0.2510; 0.2031 0.4146 0.4876; 0.0569 0.4196 0.7078; 0.1736 0.4210 0.9729; 0.1194 0.6575 0.0899; 0.1200 0.6582 0.3498; 0.1175 0.6498 0.5942; 0.1240 0.6443 0.8410; 0.0590 0.9152 0.2175; 0.1860 0.9212 0.5119; 0.0369 0.9251 0.7328; 0.2043 0.9354 0.9763; 0.3766 0.1115 0.0946; 0.3619 0.0857 0.3442; 0.4093 0.1564 0.5729; 0.3673 0.1048 0.8470; 0.3660 0.3276 0.3324; 0.3174 0.3378 0.7752; 0.4106 0.3507 0.0451; 0.3839 0.6257 0.0869; 0.3758 0.6421 0.3381; 0.3519 0.6105 0.5937; 0.3747 0.5917 0.8507; 0.3158 0.8422 0.2061; 0.4240 0.8446 0.5016; 0.2886 0.8284 0.7647; 0.4548 0.8394 0.9813; 0.6218 0.1386 0.0870; 0.6232 0.1648 0.3547; 0.6280 0.1777 0.8346; 0.5584 0.4298 0.2270; 0.7099 0.4357 0.4622; 0.5544 0.4057 0.6815; 0.6738 0.4065 0.0016; 0.6260 0.6562 0.0944; 0.6297 0.6634 0.3398; 0.6388 0.6484 0.5900; 0.6313 0.6124 0.8496; 0.5628 0.9277 0.2694; 0.6855 0.9319 0.5205; 0.5531 0.9797 0.7348; 0.7031 0.9209 0.9551; 0.8582 0.1180 0.1078; 0.8781 0.1017 0.3508; 0.8686 0.0991 0.5935; 0.8625 0.1288 0.8375; 0.8070 0.3301 0.2612; 0.9629 0.3205 0.4808; 0.8033 0.3237 0.6769; 0.9273 0.3427 0.0113; 0.8652 0.6051 0.0988; 0.8801 0.6100 0.3476; 0.8788 0.6015 0.5890; 0.8694 0.5788 0.8349; 0.8154 0.8432 0.2419; 0.9344 0.8360 0.5026; 0.7909 0.8131 0.7420; 0.9439 0.7832 0.9485"}}, "notes_on_the_results": {"doubts": ["On the route across the cation planes, in r²SCAN+rVV10, r²SCAN, PBEsol and LDA, an atom ends on another site than its own, as when it fills a vacancy. That hop is part of the route's energies and of the charge that it moves.", "r²SCAN+rVV10 found no saddle near the free path's top, which was only relaxed across PET-MAD's path, and wasn't relaxed in other functionals.", "The free path's top lies at 6.79 eV a cell in PET-MAD and 2.20 in r²SCAN+rVV10, where an atom has moved 1.31 Å from the path. So the search is a poor guide here, and it wasn't tested that this saddle still joins the two states."]}, "run_times": ["tighter r²SCAN+rVV10 relaxations of the phases in our DFT code, 6 runs (94 atoms): 72 to 232 s each on 8 vCPUs (AMD EPYC 9755, Intel Xeon, Intel Xeon 6975P-C).", "one route's r²SCAN+rVV10 relaxations and elastic bands in our DFT code, with starts and steps from PET-MAD, 3 runs (94 atoms): 394 to 1,543 s each on 8 vCPUs (AMD EPYC 9755).", "a search for paths with PET-MAD, and its r²SCAN+rVV10 saddles in our DFT code, 2 runs (94 atoms): 1,011 to 1,587 s each on 16 vCPUs (AMD EPYC 9755, Intel Xeon 6975P-C).", "r²SCAN+rVV10 single points in our DFT code, with a search for lower electronic states and Bader charges (94 atoms): 2,157 s on 8 vCPUs (AMD EPYC 9755).", "the phases, bands and saddle relaxed again in r²SCAN, in our DFT code, with steps from PET-MAD (94 atoms): 2,246 s on 8 vCPUs (AMD EPYC 9755).", "tighter r²SCAN relaxations of the phases in our DFT code (94 atoms): 373 s on 8 vCPUs (AMD EPYC 9755).", "r²SCAN single points in our DFT code, with a search for lower electronic states (94 atoms): 584 s on 8 vCPUs (AMD EPYC 9755).", "the phases, bands and saddle relaxed again in PBEsol, in our DFT code, with steps from PET-MAD (94 atoms): 1,774 s on 8 vCPUs (AMD EPYC 9755).", "tighter PBEsol relaxations of the phases in our DFT code (94 atoms): 235 s on 8 vCPUs (AMD EPYC 9755).", "PBEsol single points in our DFT code, with a search for lower electronic states (94 atoms): 195 s on 8 vCPUs (AMD EPYC 9755).", "the phases, bands and saddle relaxed again in LDA, in our DFT code, with steps from PET-MAD (94 atoms): 1,524 s on 8 vCPUs (AMD EPYC 9755).", "tighter LDA relaxations of the phases in our DFT code (94 atoms): 232 s on 8 vCPUs (AMD EPYC 9755).", "LDA single points in our DFT code, with a search for lower electronic states (94 atoms): 134 s on 8 vCPUs (AMD EPYC 9755).", "HSE06 single points in our DFT code, with a search for lower electronic states (94 atoms): 71 s on one H100.", "r²SCAN+rVV10 single points in our DFT code, with a search for lower electronic states and Berry phases (94 atoms): 1,564 s on 8 vCPUs (AMD EPYC 9755).", "r²SCAN single points in our DFT code, with a search for lower electronic states and Berry phases (94 atoms): 1,560 s on 8 vCPUs (AMD EPYC 9755).", "PBEsol single points in our DFT code, with a search for lower electronic states and Berry phases (94 atoms): 619 s on 8 vCPUs (AMD EPYC 9755).", "LDA single points in our DFT code, with a search for lower electronic states and Berry phases (94 atoms): 322 s on 8 vCPUs (AMD EPYC 9755)."]}